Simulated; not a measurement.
{"reaction": "SnH3(NEt2) → SnH2 + HNEt2", "what": "Reductive elimination of H–NEt2 from (diethylamido)trihydridotin, in the gas", "ligands": {"NEt2": "diethylamido"}, "about": "Each species is calculated as one uncharged molecule in vacuum, in its lowest form found, whatever its form in a real solid, liquid or vapour. Molecules are chosen to fill series, and some have never been made.", "series": ["Reductive elimination of H–NEt2 from MH3(NEt2), in the gas", "Reductive elimination of H–X from SnH3X, in the gas"], "method": {"program": "Our DFT code, in Gaussian basis sets, with all electrons and scalar relativity (X2C).", "structures": "Shapes, conformers and spins were searched with the learned potential OrbMol-v2. The lowest few of each spin were then relaxed in PBE0-D3(BJ), which also gave the harmonic vibrations. That used x2c-TZVPPall on C and H, and the energies' basis on other atoms.", "energies": "Single points on those structures, each with a search for lower electronic states, in x2c-TZVPPall (quadruple zeta from K on) with added diffuse functions, and with no counterpoise correction. Open shells are unrestricted, and so is a singlet where that lowers it. Each species has the spin that is lowest in ωB97M-V, which is the main method. ωB97M(2) is a double hybrid.", "CCSD(T)": "On restricted Hartree–Fock orbitals, in x2c-TZVPPall, plus MP2's change on going to x2c-QZVPPall with added diffuse functions. Hf to Hg instead have cc-pwCVTZ-PP and cc-pwCVQZ-PP, with core potentials. The valence is correlated, with any shells just under it, and the rest is frozen. It isn't extrapolated to a complete basis.", "ωB97M-V in PySCF": "A repeat in a second code, PySCF, on the same structures, in def2-TZVPPD, which has core potentials beyond Kr and otherwise no relativity.", "thermal_terms": "An ideal gas at 1 bar, of rigid rotors with PBE0-D3(BJ)'s unscaled harmonic vibrations. The entropy of modes under about 100 cm⁻¹ is damped by Grimme's formula. Only one conformer counts, so entropies and free energies of floppy molecules are rough. All the methods share these terms, and the spin–orbit shift.", "charges_and_bond_orders": "Intrinsic charges and spin populations come from our DFT code's own form of intrinsic atomic orbitals, and bond orders are Wiberg–Mayer indices in similar orbitals.", "spin_orbit_coupling": "Its shift is that of self-consistent two-component PBE0, in a triple-zeta basis with spin–orbit core potentials on heavy atoms. A light degenerate radical has its first-order lowering instead, and a free F, Cl or Br atom has its hydride's shift plus that lowering (an atom's from our DFT code's built-in PBE atom)."}, "check_against_measurements": "This reaction counts as unchecked, as the check had too few cases like it. On 16 measured enthalpies of reductive elimination (of H2, CH4, SiH4 or a halogen, mostly from groups 13 and 14), ωB97M-V is off by a mean of 11 kJ/mol (3.7%), and passes the marks that were set beforehand.", "check_of_the_search": "Of 139 random reactions that were searched again, with 2.5 times the effort and other random starts, 0 of 263 species and 2 of 32 saddles came out over 4 kJ/mol lower. The largest fall in a barrier was 41 kJ/mol (13%). The reaction enthalpies moved by a mean of 0.1 kJ/mol (0.04%). That leaves out 1 whose repeat hadn't ended.", "products_less_reactants": {"enthalpy_at_298_K_kJ_per_mol": {"ωB97M-V": 61.6, "PBE0-D3(BJ)": 63.4, "r²SCAN-D4": 69.1, "ωB97M(2)": 66.6, "CCSD(T)": 61.4, "ωB97M-V in PySCF": 58.6}, "agreement": "The 6 values agree on its sign. They span 10 kJ/mol, or 17% of ωB97M-V's.", "its_parts_kJ_per_mol": {"ωB97M-V electronic energy": 58.6, "spin–orbit shift": -1.2, "PBE0-D3(BJ) zero-point energy": 1.8, "heating to 298 K": 2.5}, "PBE0-D3(BJ)_entropy_at_298_K_J_per_mol_K": 153, "ωB97M-V_Gibbs_energy_at_1_bar_kJ_per_mol": {"298 K": 16, "500 K": -16, "700 K": -46}, "D3(BJ)_dispersion's_part_of_PBE0's_value_kJ_per_mol": 14.6}, "barrier": {"path": "One step, in the reactant's spin, in which a hydrogen moves from the centre to the ligand, which leaves. No other mechanism was searched, and one may be faster.", "search": "It's the lowest found in 32 tries with the learned potential OrbMol-v2, refined in PBE0-D3(BJ). Only the potential's own saddle, which lies close by, was followed downhill to both sides.", "check_against_measurements": "This reaction counts as unchecked, as the check had too few cases like it. A check on 9 measured activation energies (of β-hydride elimination from alkyls of B, Al and Ga, and of the decay of SiH4, Si2H6 and GeH4) missed its marks, as only 5 gave a saddle in PBE0. With ωB97M-V added for such saddles, 9 of the same cases give one, and ωB97M-V is off by a mean of 10 kJ/mol (6.3%), and most on Si2H6, whose saddle lies under its products. Its changes between like molecules are 83% off, and too few are clear for a verdict.", "from_the_separate_reactants_to_the_saddle_without_tunnelling": {"enthalpy_at_298_K_kJ_per_mol": {"ωB97M-V": 188.9, "PBE0-D3(BJ)": 171.2, "r²SCAN-D4": 160.6, "ωB97M(2)": 186.1, "CCSD(T)": 178.4, "ωB97M-V in PySCF": 188.9}, "agreement": "The 6 values agree on its sign. They span 28 kJ/mol, or 15% of ωB97M-V's.", "its_parts_kJ_per_mol": {"ωB97M-V electronic energy": 195.2, "spin–orbit shift": -0.2, "PBE0-D3(BJ) zero-point energy": -5.6, "heating to 298 K": -0.6}, "PBE0-D3(BJ)_entropy_at_298_K_J_per_mol_K": -2, "ωB97M-V_Gibbs_energy_at_1_bar_kJ_per_mol": {"298 K": 190, "500 K": 190, "700 K": 190}, "D3(BJ)_dispersion's_part_of_PBE0's_value_kJ_per_mol": -0.2}, "saddle_in_PBE0-D3(BJ)": {"imaginary_wavenumber_cm⁻¹": 1330, "breaking": [{"bond": "Sn–H", "length_Å": 1.773, "order": 0.71}, {"bond": "Sn–N", "length_Å": 2.178, "order": 0.79}], "forming": [{"bond": "N–H", "length_Å": 1.636, "order": 0.24}], "moving_hydrogen's_intrinsic_charge_e": 0.08, "centre's_intrinsic_charge_e": 0.47, "atoms_Å": "Sn 0.000 0.000 0.000; H 0.844 0.431 -1.446; H 0.360 1.259 1.124; H -0.619 -1.579 0.515; C 0.760 -1.393 3.149; C 1.628 -1.914 2.021; N 0.988 -1.798 0.733; C 1.533 -2.630 -0.314; C 2.909 -2.204 -0.804; H 0.547 -0.329 3.028; H -0.190 -1.931 3.186; H 1.265 -1.520 4.107; H 1.855 -2.974 2.201; H 2.593 -1.382 2.037; H 0.829 -2.616 -1.156; H 1.573 -3.671 0.036; H 3.654 -2.282 -0.010; H 2.893 -1.169 -1.154; H 3.236 -2.834 -1.634"}}, "rates": {"method": "Transition-state theory for this one path, with no tunnelling or recrossing. It's capped where the step or its reverse would outrun the collisions of hard spheres 5 Å across. It's the forward rate alone, in the high-pressure limit, so a small molecule at a reactor's pressure can be far slower, and a surface far faster. The rates aren't checked against measurements, and an error of 10 kJ/mol changes one 8-fold at 300 °C. The methods share their entropies, whose error can be tenfold too, and isn't in the spread.", "200 °C": {"log10_of_the_rate_per_s": {"ωB97M-V": -8.0, "PBE0-D3(BJ)": -6.0, "r²SCAN-D4": -4.8, "ωB97M(2)": -7.6, "CCSD(T)": -6.8}, "spread_across_methods_in_powers_of_ten": 3.1, "in_ωB97M-V": {"set_by": "the saddle", "ΔH_kJ_per_mol": 188, "log10_of_the_prefactor_of_exp(−ΔH/RT)_per_s": 12.8}}, "300 °C": {"log10_of_the_rate_per_s": {"ωB97M-V": -4.2, "PBE0-D3(BJ)": -2.6, "r²SCAN-D4": -1.7, "ωB97M(2)": -4.0, "CCSD(T)": -3.3}, "spread_across_methods_in_powers_of_ten": 2.6, "in_ωB97M-V": {"set_by": "the saddle", "ΔH_kJ_per_mol": 187, "log10_of_the_prefactor_of_exp(−ΔH/RT)_per_s": 12.8}}, "400 °C": {"log10_of_the_rate_per_s": {"ωB97M-V": -1.6, "PBE0-D3(BJ)": -0.2, "r²SCAN-D4": 0.6, "ωB97M(2)": -1.4, "CCSD(T)": -0.8}, "spread_across_methods_in_powers_of_ten": 2.2, "in_ωB97M-V": {"set_by": "the saddle", "ΔH_kJ_per_mol": 187, "log10_of_the_prefactor_of_exp(−ΔH/RT)_per_s": 12.9}}}, "species": [{"species": "SnH3(NEt2)", "name": "(diethylamido)trihydridotin", "formula": "C4H13NSn", "spin": "singlet", "starts_relaxed": {"by the learned potential": 32, "by DFT, until clearly higher": 3}, "in_PBE0-D3(BJ)": {"bonds_to_the_centre": [{"ligand": "H", "count": 2, "distances_Å": {"Sn–H": 1.707}, "bond_order": 0.94, "relaxed_force_constant_N_per_m": 219, "ligand's_intrinsic_charge_e": -0.14}, {"ligand": "H", "count": 1, "distances_Å": {"Sn–H": 1.719}, "bond_order": 0.91, "relaxed_force_constant_N_per_m": 208, "ligand's_intrinsic_charge_e": -0.16}, {"ligand": "NEt2", "count": 1, "distances_Å": {"Sn–N": 2.038}, "bond_order": 0.82, "relaxed_force_constant_N_per_m": 257, "ligand's_intrinsic_charge_e": -0.35}], "angles_degrees": {"H–Sn–H": [109, 111], "H–Sn–N": [105, 109, 112]}, "centre's_charge_e": {"intrinsic": 0.79, "Bader": 1.59}, "dipole_moment_D": 0.52, "highest_filled_level_eV": -5.99, "orbital_gap_eV": 5.71, "zero_point_energy_kJ_per_mol": 416.1, "entropy_at_298_K_J_per_mol_K": 409, "strongest_harmonic_infrared_bands_[cm⁻¹,km/mol]": [[690, 210], [1892, 167], [1945, 278], [2997, 99], [3108, 80]], "atoms_Å": "Sn 0.000 0.000 0.000; H -1.240 0.345 -1.122; H 1.429 0.836 -0.462; H -0.469 0.422 1.587; C 1.997 -2.325 1.902; C 0.591 -2.576 1.370; N 0.291 -2.017 0.067; C 1.018 -2.644 -1.016; C 0.482 -2.252 -2.377; H 2.759 -2.732 1.235; H 2.188 -1.254 2.014; H 2.130 -2.790 2.881; H -0.136 -2.188 2.090; H 0.417 -3.660 1.319; H 0.918 -3.732 -0.895; H 2.101 -2.436 -0.990; H 0.636 -1.189 -2.585; H -0.588 -2.458 -2.446; H 0.996 -2.805 -3.165"}}, {"species": "SnH2", "name": "tin dihydride", "formula": "H2Sn", "spin": "singlet", "spins_tried": ["singlet", "triplet"], "starts_relaxed": {"by the learned potential": 18, "by DFT, until clearly higher": 6}, "in_PBE0-D3(BJ)": {"bonds_to_the_centre": [{"ligand": "H", "count": 2, "distances_Å": {"Sn–H": 1.774}, "bond_order": 0.97, "relaxed_force_constant_N_per_m": 176, "ligand's_intrinsic_charge_e": -0.16}], "angles_degrees": {"H–Sn–H": [91]}, "centre's_charge_e": {"intrinsic": 0.32, "Bader": 0.84}, "dipole_moment_D": 0.67, "highest_filled_level_eV": -6.62, "orbital_gap_eV": 3.63, "zero_point_energy_kJ_per_mol": 25.4, "entropy_at_298_K_J_per_mol_K": 230, "strongest_harmonic_infrared_bands_[cm⁻¹,km/mol]": [[786, 76], [1730, 846]], "atoms_Å": "Sn 0.000 0.000 0.000; H 1.169 0.105 -1.330; H 1.075 -1.102 0.882"}}, {"species": "HNEt2", "name": "diethylamine", "formula": "C4H11N", "smiles": "CCNCC", "spin": "singlet"}], "run_times": ["search over shapes, conformers and spins, with the learned potential OrbMol-v2, 3 runs (3 to 19 atoms): 14 to 117 s each on 4 vCPUs (AMD EPYC).", "PBE0-D3(BJ) relaxations and vibrations, in our DFT code (19 atoms): 330 s on 8 vCPUs (AMD EPYC).", "single points in four functionals, with PBE0's charges and bond orders, in our DFT code, 2 runs (19 atoms): 118 to 149 s each on 8 vCPUs (AMD EPYC).", "PBE0-D3(BJ) relaxations and vibrations, in our DFT code, 2 runs (3 to 16 atoms): 38 to 40 s each on 4 vCPUs (AMD EPYC).", "single points in four functionals, with PBE0's charges and bond orders, in our DFT code, 2 runs (3 to 16 atoms): 17 to 66 s each on 4 vCPUs (AMD EPYC).", "PBE0 single points without and with spin–orbit coupling, in our DFT code, 2 runs (19 atoms): 16 to 17 s each on 8 vCPUs (AMD EPYC).", "CCSD(T) in a triple-zeta basis, and MP2 in a quadruple-zeta one, in our DFT code, 3 runs (16 to 19 atoms): 30 to 317 s each on 16 vCPUs (AMD EPYC).", "PBE0 single points without and with spin–orbit coupling, in our DFT code, 2 runs (3 to 16 atoms): 4 to 6 s each on 4 vCPUs (AMD EPYC).", "CCSD(T) in a triple-zeta basis, and MP2 in a quadruple-zeta one, in our DFT code (3 atoms): 6 s on 4 vCPUs (AMD EPYC).", "search for the saddle point, with the learned potential OrbMol-v2 (19 atoms): 478 s on 4 vCPUs (AMD EPYC).", "PBE0-D3(BJ) saddle search and vibrations, in our DFT code (19 atoms): 140 s on 8 vCPUs (AMD EPYC)."]}